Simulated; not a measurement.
{"formula": "Pd13Ga5", "space_group": "C2/m", "property": "orbital make-up of the electronic states", "method": {"name": "r²SCAN, with Löwdin's projections of the states", "program": "our DFT code", "known_error": "In our tests on 61 crystals, our DFT code and VASP agreed within 0.05 eV on a centre and 1 point on a share nine times in ten, but another choice of orbitals often changes a share by 10 to 60% of itself, and typically moves a centre by 0.1 eV, or by 0.3 for an early metal's d and 0.7 for a metal's p."}, "notes": ["Our DFT code projects the states on free atoms' orbitals, made orthogonal by Löwdin's method, and our own script averages over energy, so counts and shares are approximate.", "A shell's centre is the mean energy of the middle 80% of its filled states, over all its element's atoms, and its marks are the means around their 10% and 90% points. Its count includes its share of the bonds, so a formally empty shell has one too.", "Energies are from the Fermi level, and states are counted down to −12 eV, or −17 for Ga 4s and Ga 4p. A shell may have gaps between its marks, so its centre is a mean and needn't be a level. Weight in a distant band can pull a mark far out, and the centre too.", "Densities of states are of both spins, and are converged to about 5%, except beside narrow peaks and in dips. Those at the Fermi level are averaged over about 0.1 eV, so beside a steep edge they take in its tail.", "The rest of the states lies in shells that aren't named, such as most elements' outer s, or in no orbital, as between the atoms. Most metals' empty p shells aren't projected on, so their neighbours' counts and shares take in part of that weight."], "structure": {"cell": {"a": 24.304, "b": 4.052, "c": 5.488, "beta": 102.51}, "sites": [["Pd", "2a", 0, 0, 0], ["Pd", "4i", 0.1127, 0, 0.624], ["Pd", "4i", 0.2119, 0, 0.0915], ["Pd", "4i", 0.2247, 0, 0.6097], ["Pd", "4i", 0.3401, 0, 0.6696], ["Pd", "4i", 0.4288, 0, 0.1243], ["Pd", "4i", 0.4554, 0, 0.6509], ["Ga", "2c", 0, 0, 0.5], ["Ga", "4i", 0.1057, 0, 0.147], ["Ga", "4i", 0.3228, 0, 0.1891]], "relaxed_in": "r²SCAN", "starting_structure": "a calculated one from the Materials Project"}, "values": {"filled_shells": {"Pd 4d": {"electrons_per_atom": 9.3, "centre_eV": -2.92, "lower_mark_eV": -4.9, "upper_mark_eV": -1.1}, "Ga 4s": {"electrons_per_atom": 1.2, "centre_eV": -7.01, "lower_mark_eV": -8.8, "upper_mark_eV": -1.5}, "Ga 4p": {"electrons_per_atom": 2.0, "centre_eV": -3.95, "lower_mark_eV": -6.2, "upper_mark_eV": -1.1}}, "states_at_the_fermi_level_per_eV_per_atom": 0.24, "mean_states_per_eV_per_atom_in_ranges_from_the_fermi_level": {"−1.5 to 0 eV": 0.91, "−0.3 to 0 eV": 0.29, "0 to 0.3 eV": 0.26, "0 to 1.5 eV": 0.31}, "shares_at_the_fermi_level_percent": {"Pd 4d": 56, "Ga 4p": 24, "Ga 4s": 8, "the rest": 13}, "states_at_the_fermi_level_per_eV_per_atom_of_its_element": {"Pd 4d": 0.19, "Ga 4s": 0.067, "Ga 4p": 0.21}}, "ground_state": {"method": "r²SCAN", "program": "our DFT code", "energy_above_hull_meV_per_atom": 0, "magnetic_order": "none"}, "notes_on_the_results": {"notes": ["Within 1.5 eV of the Fermi level the density of states, per eV and atom and averaged over about 0.1 eV, is highest (1.54) at −0.95 eV. Within 1.5 eV of the Fermi level it is lowest (0.24) at the Fermi level."]}, "run_times": {"this_property": ["Our DFT code, r²SCAN single point with density of states (18 atoms, 567 k-points, 3,468-point k-mesh for the density of states): 3.8 min on 16 vCPUs (AMD EPYC)."]}}